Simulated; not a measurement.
{"kind": "a ferroelectric domain wall in a random alloy", "material": "Al₀.₇₅₀Ga₀.₂₅₀N", "phase": "wurtzite (P6₃mc), whose non-polar parent has flat hexagonal layers. That phase is assumed, and needn't be the stable one, nor switch in practice", "condition": "on its own relaxed lattice", "wall": "180° wall on (10-10), the zigzag inversion boundary IDB*", "method": "Plane-wave PAW DFT at 0 K, with no applied field and no zero-point energy, in the DFT code, whose builds are named with the runs below. The main method is r²SCAN+rVV10, on whose forces the structures were relaxed. The periodic cell has 216 sites and two walls, and is 24 Å long. It holds one random arrangement (number 1), with the guests spread evenly over the planes, and its lattice is the single domain's, relaxed in the host's shape. The wall's energy is the mean of four walls, from two cells in which the domains have changed places, so that the alloy's local preference for either domain cancels. One wall was then put at four places, 2.7 Å apart, which climbing elastic bands join, with the wall held flat, so that all the rows of atoms in one plane reverse together. A wall that moves row by row meets lower barriers. The learned potential PET-MAD proposed starts and steps. It relaxed 6 shaken copies of each single domain, 11 of each place of the wall and several starting paths for each band, and DFT tried the lowest. A copy of a single domain in which a row had reversed wasn't counted, though in a rich alloy one can be lower. The values in r²SCAN, PBEsol, LDA and HSE06 are single points on the main method's structures, stretched as each one's lattice of the pure host is, which tend to agree better than separate relaxations would. In a rich alloy the pure host's stretch leaves the other methods under stress. The DFT code's energies are on a shifted 2×2×1 k-mesh, at a cutoff of 540 eV (510 in HSE06). Its search for lower electronic states was on for each of those points, which were closed shells, without spin.", "numerical_checks": "One arrangement in a small cell is only a sample. Along one series of AlScN the wall's energy strayed from a smooth trend by up to about 20%. Barriers hold only for the cell that is named, since in AlN eight lone defects' effects on one changed by 100% of their mean size, on average, in a cell of twice the area.", "series": ["The 180° wall on (10-10), the zigzag inversion boundary IDB*, in AlN alloyed with Ga, in arrangement 1, changing the share of its Al that is replaced", "The 180° wall on (10-10), the zigzag inversion boundary IDB*, in AlN with about 25% of its Al replaced, in arrangement 1, changing the guests"], "lab_check": "No measured barrier or binding energy was found, nor any directly measured wall energy, so those are unchecked. The main method met five of six marks on walls' structure and gap, which were set beforehand. At GaN's (10-10) wall one domain's Ga layers lie 7.5 pm along c from the other's N layers, against a measured 8 ± 1 (7% less), and the wall expands by 4.7 pm, against 0 ± 4, which is the miss (1.7% of the planes' spacing; Labat et al., doi:10.1021/acsnano.5b03857). That plane is lower than (11-20), as is seen. The gap there is unchanged within 0.4%, where luminescence suggests a fall of 0.55% (arXiv:1607.04036). That met its mark only barely, so small changes of a gap shouldn't be trusted. In GaN with 31% Sc, the steps between facing columns are 2% larger for the metals, and 15% smaller for N, than those imaged in a film that its authors modelled at that share (arXiv:2312.08645).", "wall_energy_mJ_per_m2": {"r²SCAN+rVV10": 282, "r²SCAN": 269, "PBEsol": 273, "LDA": 290, "HSE06": 269}, "mean_barrier_of_the_three_steps_in_both_directions_mJ_per_m2": {"r²SCAN+rVV10": 564, "r²SCAN": 563, "PBEsol": 519, "LDA": 547, "HSE06": 560}, "agreement": "The methods agree on the sign of the wall's energy, and span 7% of the largest value. The methods agree on the sign of the mean barrier to one step of the wall, and span 8% of the largest value.", "frame": "The wall lies in the xy plane, with the domain A above it and B below, and a step moves it upwards, so that B grows. From the non-polar parent, A's cations are shifted against its anions towards +x, and B's towards −x, and at a 90° wall both towards +z as well. A row is a line of atoms along x.", "steps": [{"band": 1, "cations_in_the_rows_that_reverse": {"Al": 9, "Ga": 3}, "barrier_upwards_and_downwards_eV": {"r²SCAN+rVV10": [3.273, 3.297], "r²SCAN": [3.275, 3.298], "PBEsol": [3.027, 3.049], "LDA": [3.143, 3.16], "HSE06": [3.254, 3.276]}}, {"band": 2, "cations_in_the_rows_that_reverse": {"Al": 9, "Ga": 3}, "barrier_upwards_and_downwards_eV": {"r²SCAN+rVV10": [3.352, 3.349], "r²SCAN": [3.352, 3.35], "PBEsol": [3.101, 3.099], "LDA": [3.214, 3.211], "HSE06": [3.327, 3.324]}}, {"band": 3, "cations_in_the_rows_that_reverse": {"Al": 9, "Ga": 3}, "barrier_upwards_and_downwards_eV": {"r²SCAN+rVV10": [3.31, 3.309], "r²SCAN": [3.308, 3.308], "PBEsol": [3.061, 3.061], "LDA": [3.172, 3.173], "HSE06": [3.279, 3.277]}}], "in_r²SCAN+rVV10": {"lattice_Å": {"a": 3.121, "c": 5.031}, "shift_between_the_domains_as_a_share_of_the_pure_host's": 1.027, "wall's_area_in_the_cell_Å2": 94.2, "pure_host's_wall_energy_mJ_per_m2": 257, "bonds_and_charges": {"about": "An ion's neighbours are the counter-ions within 1.27 times the mean of its three shortest bonds.", "in_a_single_domain": {"Al": {"ions_by_number_of_neighbours": {"4": 81}, "shortest_mean_longest_bond_Å": [1.872, 1.89, 1.91], "least_and_most_Bader_charge": [2.5, 2.5]}, "N": {"least_and_most_Bader_charge": [-2.5, -1.88]}, "Ga": {"ions_by_number_of_neighbours": {"4": 27}, "shortest_mean_longest_bond_Å": [1.928, 1.942, 1.961], "least_and_most_Bader_charge": [1.65, 1.67]}}, "within_2.9_Å_of_the_walls": {"Al": {"ions_by_number_of_neighbours": {"4": 36}, "shortest_mean_longest_bond_Å": [1.863, 1.884, 1.927], "least_and_most_Bader_charge": [2.5, 2.51]}, "N": {"least_and_most_Bader_charge": [-2.5, -2.08]}, "Ga": {"ions_by_number_of_neighbours": {"4": 12}, "shortest_mean_longest_bond_Å": [1.916, 1.938, 2.0], "least_and_most_Bader_charge": [1.65, 1.68]}}}}, "gap_on_the_k-mesh,_which_misses_Γ,_in_a_single_domain_and_with_the_walls_eV": {"r²SCAN+rVV10": [4.9, 4.82], "HSE06": [5.73, 5.64]}, "structure_in_r²SCAN+rVV10": {"about": "The atoms within 2.9 Å of the plane where the domains were joined, in Å.", "cell": [[10.062, 0.0, 0.0], [0.0, 9.362, 0.0], [-0.005, 1.559, 24.391]], "atoms": ["Al -0.371 6.234 -1.795", "N 2.791 6.274 -1.804", "Al -0.354 -0.008 -1.811", "N 2.709 -0.003 -1.818", "Al -0.373 3.136 -1.805", "N 2.795 3.088 -1.839", "Al 4.675 6.229 -1.804", "N 7.806 6.199 -1.834", "Ga 4.655 0.006 -1.798", "N 7.819 0.037 -1.837", "Al 4.683 3.125 -1.808", "N 7.796 3.126 -1.821", "Al 2.151 7.803 -0.946", "N 0.223 7.795 -0.936", "Al 2.154 1.564 -0.963", "N 0.238 1.568 -0.992", "Ga 2.186 4.672 -0.938", "N 0.192 4.681 -0.913", "Ga 7.214 7.802 -0.955", "N 5.230 7.767 -0.911", "Al 7.211 1.572 -0.946", "N 5.296 1.595 -0.927", "Al 7.187 4.669 -0.949", "N 5.263 4.679 -0.942", "Al 0.334 7.794 0.952", "N 2.250 7.771 0.928", "Ga 0.308 1.564 0.953", "N 2.292 1.593 0.906", "Al 0.341 4.685 0.964", "N 2.254 4.678 1.002", "Al 5.363 7.796 0.962", "N 7.272 7.833 0.981", "Al 5.383 1.564 0.948", "N 7.310 1.564 0.942", "Al 5.352 4.683 0.944", "N 7.268 4.643 0.927", "Ga 2.872 9.364 1.812", "N -0.282 9.323 1.849", "Al 2.865 3.115 1.816", "N -0.288 3.160 1.846", "Al 2.863 6.245 1.819", "N -0.224 6.242 1.833", "Al 7.887 9.377 1.821", "N 4.816 9.368 1.824", "Al 7.892 3.119 1.806", "N 4.751 3.116 1.781", "Ga 7.898 6.226 1.816", "N 4.759 6.240 1.824"]}, "run_times": ["r²SCAN+rVV10 relaxation of the unit cell, with starts or steps proposed by the learned potential PET-MAD, and its Berry phases (4 atoms): 26 s on 8 vCPUs (AMD EPYC).", "r²SCAN+rVV10 relaxations and elastic bands of a clean wall in the DFT code, with starts or steps proposed by the learned potential PET-MAD (36 atoms): 259 s on 8 vCPUs (AMD EPYC).", "r²SCAN+rVV10 single points, with a search for lower electronic states, 2 runs (36 to 216 atoms): 39 to 852 s each on 8 vCPUs (AMD EPYC).", "r²SCAN+rVV10 relaxations of the alloy's two single domains, in the DFT code, with starts or steps proposed by the learned potential PET-MAD (216 atoms): 263 s on 8 vCPUs (AMD EPYC).", "r²SCAN+rVV10 relaxations of the alloy with the wall at one place, in the DFT code, with starts or steps proposed by the learned potential PET-MAD, 5 runs (216 atoms): 170 to 247 s each on 8 vCPUs (AMD EPYC).", "r²SCAN+rVV10 elastic bands of one step of the wall, in the DFT code, with starts or steps proposed by the learned potential PET-MAD, 3 runs (216 atoms): 1,005 to 1,435 s each on 8 vCPUs (AMD EPYC).", "r²SCAN relaxation of the unit cell, with starts or steps proposed by the learned potential PET-MAD, and its Berry phases (4 atoms): 22 s on 8 vCPUs (AMD EPYC).", "r²SCAN single points, with a search for lower electronic states (216 atoms): 451 s on 8 vCPUs (AMD EPYC).", "PBEsol relaxation of the unit cell, with starts or steps proposed by the learned potential PET-MAD, and its Berry phases (4 atoms): 20 s on 8 vCPUs (AMD EPYC).", "PBEsol single points, with a search for lower electronic states (216 atoms): 413 s on 8 vCPUs (AMD EPYC).", "LDA relaxation of the unit cell, with starts or steps proposed by the learned potential PET-MAD, and its Berry phases (4 atoms): 17 s on 8 vCPUs (AMD EPYC).", "LDA single points, with a search for lower electronic states (216 atoms): 312 s on 8 vCPUs (AMD EPYC).", "HSE06 relaxation of the unit cell, with starts or steps proposed by the learned potential PET-MAD (4 atoms): 19 s on 8 vCPUs (AMD EPYC).", "HSE06 single points, with a search for lower electronic states (216 atoms): 133 s on one H200."]}